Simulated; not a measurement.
{"formula": "SrCoPaO5", "space_group": "C2/c", "property": "relaxed structure and formation energy", "method": {"name": "r²SCAN+U (U = 2.3 eV on Co)", "program": "dft", "known_error": "On oxides and halides with a U in our tests, it missed measured formation enthalpies by 0.03 eV per atom and volumes by 1% on average."}, "notes": ["A learned potential took the relaxation's first steps, and DFT finished it. No distortion of lower symmetry was looked for, except any that an order of spins or orbitals brings, so the crystal may be unstable against one.", "The values with spin–orbit coupling rest on a further run, with no atom moved and the spins started along c. All the others leave it out. With Pa to Cm we haven't tested the coupling's effect on the formation energy against measurement, and it can differ much between functionals and between programs.", "The hull is built from a list of measured and predicted phases of these elements, in the same method. Most of those were relaxed by a learned potential and then loosely by DFT, which in a few left the potential's cell as it was.", "The energies of the metals with a U, and of O₂, F₂ and Cl₂, each have a shift that is fitted to measured formation enthalpies.", "A label such as O1 counts that element's sites, in the structure's order.", "Our list of phases has no other structure of this formula, so none was compared.", "Few compounds of Pa have been made, so a missing competing phase is likelier than usual.", "Protactinium has no stable isotope, so this crystal is radioactive.", "Its gap is called direct or indirect in the zone of the magnetic cell, which is twice as large as the crystal's primitive cell and folds its bands.", "In our tests on oxides, the gap in r²SCAN with a U missed measured ones by 0.5 eV on average, and was about as often too wide as too narrow.", "r²SCAN+U can choose the wrong magnetic order, or give one to a crystal that really has none."], "caution": "Some of these results are doubtful; see the notes after them.", "values": {"formation_energy_eV_per_atom": -2.906, "energy_above_hull_meV_per_atom": 124, "band_gap_eV": 1.76, "gap_is_direct": false, "least_direct_gap_eV": 1.77, "density_g_per_cm3": 6.07, "volume_Å3_per_atom": 15.64, "magnetic_order": "antiferromagnetic", "kind_of_order_is_decided_in_this_method": true, "net_moment_μB_per_formula_unit": 0.0, "formation_energy_with_spin_orbit_eV_per_atom": -2.922, "band_gap_with_spin_orbit_eV": 1.69, "dimensions_of_bonding": 3, "is_polar": false, "nearest_neighbours_Å": {"Co–O": 1.86, "Pa–O": 2.14, "Sr–O": 2.45}, "neighbours": {"Sr": "9 O (5 at 2.45 to 2.60, 2 at 3.01 and 2 at 3.49 Å) and 1 Co at 3.35 Å [2 more O at 4.07 Å]", "Co": "4 O (2 at 1.86 and 2 at 1.87 Å) [CoO₄ tetrahedron, angles 98 to 119°]", "Pa": "6 O (2 at 2.14, 2 at 2.18 and 2 at 2.19 Å) [PaO₆ octahedron, angles 85 to 95°]", "O1": "2 Pa at 2.14 Å (133° apart) and 1 Sr at 2.45 Å", "O2": "1 Co at 1.87 Å, 1 Pa at 2.19 Å and 2 Sr at 2.60 and 3.01 Å", "O3": "1 Co at 1.86 Å, 1 Pa at 2.18 Å and 2 Sr at 2.55 and 3.49 Å"}, "shortest_distances_of_other_pairs_Å": {"Sr–Pa": 3.68, "Co–Pa": 3.69, "Pa–Pa": 3.94}, "lowest_mixture_of_other_formulas": [{"formula": "SrPa2O6", "space_group": "C2/m", "share_of_atoms": 0.562, "formation_energy_eV_per_atom": -3.964, "structure_is_from": "our own calculations"}, {"formula": "SrCo2O4", "space_group": "Pmmn", "share_of_atoms": 0.438, "formation_energy_eV_per_atom": -1.83, "structure_is_by_analogy": true}], "energy_above_that_mixture_meV_per_atom": 124}, "structure": {"cell": {"a": 7.016, "b": 9.771, "c": 7.875, "beta": 112.04}, "sites": [["Sr", "4e", 0, 0.3375, 0.25], ["Co", "4e", 0, 0.6802, 0.25], ["Pa", "4a", 0, 0, 0], ["O", "4e", 0, 0.0867, 0.25], ["O", "8f", 0.1045, 0.2025, 0.6181], ["O", "8f", 0.1766, 0.4449, 0.9125]], "relaxed_in": "r²SCAN+U (U = 2.3 eV on Co)", "before_relaxation": {"source": "a calculated one from the Alexandria database", "space_group": "C2/c", "cell": {"a": 7.109, "b": 9.808, "c": 7.97, "beta": 112.57}, "sites": [["Sr", "4e", 0, 0.3363, 0.25], ["Co", "4e", 0, 0.6803, 0.25], ["Pa", "4a", 0, 0, 0], ["O", "4e", 0, 0.0845, 0.25], ["O", "8f", 0.1017, 0.2032, 0.6164], ["O", "8f", 0.1783, 0.4456, 0.9094]]}}, "notes_on_the_results": {"notes": ["Through its 9 O, Sr shares edges with 4 Sr, 3 Co and 4 Pa, and corners with 2 Co and 2 Pa. Through its 4 O, Co shares edges with 3 Sr, and corners with 2 Sr and 4 Pa. Through its 6 O, Pa shares edges with 4 Sr, and corners with 2 Sr, 4 Co and 2 Pa (Pa–O–Pa 133°).", "The formation energy is relative to fcc Sr (ferromagnetic in r²SCAN, unlike the real metal; the moments lower that metal by about 8 meV per Sr atom), Co's fitted energy, tetragonal Pa and O₂'s fitted energy.", "Occupations of the d shells' natural orbitals, out of 1 for each spin, with U = 2.3 eV on Co: Co, majority 1.00 × 2, 0.99 × 3 and minority 0.99, 0.34, 0.26, 0.20, 0.17.", "The electrons with a U may settle in several states, and this is the lowest that a search found in this cell."]}, "run_times": {"relaxation_and_ground_state": ["The learned potential PET-OMat, first guess at the structure, which DFT may not use (16 atoms): 9 s on 4 vCPUs (Intel Xeon).", "r²SCAN+U single point, 14 runs: from 22 s (16 atoms, 24 k-points, light settings) to 2.2 min (16 atoms, 45 k-points, spin-polarised) on 4 vCPUs (Intel Xeon), summing to 15 min.", "r²SCAN+U single point, 9 runs (spin-polarised): from 28 s (32 atoms, 18 k-points, light settings) to 83 s (16 atoms, 180 k-points) on 16 vCPUs, summing to 7.6 min.", "r²SCAN+U search for the lowest filling of the orbitals, 2 runs (spin-polarised, light settings): 37 s (32 atoms, 6 k-points) and 1.9 min (16 atoms, 12 k-points) on 4 vCPUs (Intel Xeon).", "r²SCAN+U relaxation (16 atoms, 45 k-points, spin-polarised, 9 steps): 2.3 min on 16 vCPUs (Intel Xeon).", "r²SCAN+U single point with band energies, 3 runs (32 atoms, spin-polarised): from 39 s (80 k-points, bands at 28 k-points) to 2.5 min (80 k-points, bands at 71 k-points) on 16 vCPUs, summing to 4.3 min.", "r²SCAN+U+SOC single point with band energies (32 atoms, 12 k-points, bands at 13 k-points): 9.6 min on 16 vCPUs (Intel Xeon).", "Together these used 7.6 vCPU-hours."]}}